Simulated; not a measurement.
{"formula": "Y2Cu2Si3", "space_group": "Cmcm", "property": "Bader charges", "method": {"name": "r²SCAN, with Bader's analysis of the density", "program": "our DFT code", "known_error": "In our tests on over 100 crystals, our DFT code's and VASP's mean charges of an element differed by 0.01 e in the median, and by about 0.3 e at most, in perchlorates, where our DFT code's match a calculation with all the electrons."}, "notes": ["Sites are numbered by element in the order of the structure's list, and are given only where an element's atoms differ by 0.05 e or more.", "A Bader charge is not an oxidation state: in a salt it's usually smaller, and in an alloy it also counts how the atoms share the space.", "Our own script averages the atoms' charges, and gives any maximum of the density on a bond between two like atoms of a non-metal or metalloid to those atoms.", "Electrons between the atoms, as in an electride, count as an atom's unless the density has a maximum there."], "values": {"mean_charges_e": {"Y": 1.62, "Cu": -0.31, "Si": -0.87}, "charges_of_unlike_sites_e": {"Si1": -0.7, "Si2": -0.96}, "mean_basin_volumes_Å3": {"Y": 15.0, "Cu": 14.5, "Si": 20.4}}, "structure": {"cell": {"a": 4.172, "b": 17.525, "c": 6.571}, "sites": [["Y", "4c", 0, 0.0513, 0.25], ["Y", "4c", 0, 0.842, 0.25], ["Cu", "8f", 0, 0.3114, 0.5613], ["Si", "4c", 0, 0.2224, 0.25], ["Si", "8f", 0, 0.4384, 0.0693]], "relaxed_in": "r²SCAN", "starting_structure": "a calculated one from the Alexandria database"}, "ground_state": {"method": "r²SCAN", "program": "our DFT code", "energy_above_hull_meV_per_atom": 41, "magnetic_order": "none"}, "run_times": {"this_property": ["Our DFT code, r²SCAN single point with Bader charges (14 atoms, 360 k-points): 18 s on 16 vCPUs (AMD EPYC)."]}}